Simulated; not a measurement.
{"formula": "Mg3FePd12", "space_group": "P4/mmm", "property": "orbital make-up of the electronic states", "method": {"name": "r²SCAN, with Löwdin's projections of the states", "program": "our DFT code", "known_error": "In our tests on 61 crystals, our DFT code and VASP agreed within 0.05 eV on a centre and 1 point on a share nine times in ten, but another choice of orbitals often changes a share by 10 to 60% of itself, and typically moves a centre by 0.1 eV, or by 0.3 for an early metal's d and 0.7 for a metal's p."}, "notes": ["Our DFT code projects the states on free atoms' orbitals, made orthogonal by Löwdin's method, and our own script averages over energy, so counts and shares are approximate.", "A shell's centre is the mean energy of the middle 80% of its filled states, over all its element's atoms, and its marks are the means around their 10% and 90% points. Its count includes its share of the bonds, so a formally empty shell has one too.", "Energies are from the Fermi level, and states are counted down to −12 eV. A shell may have gaps between its marks, so its centre is a mean and needn't be a level. Weight in a distant band can pull a mark far out, and the centre too.", "Densities of states are of both spins, and are converged to about 5%, except beside narrow peaks and in dips. Those at the Fermi level are averaged over about 0.1 eV, so beside a steep edge they take in its tail.", "The rest of the states lies in shells that aren't named, such as most elements' outer s, or in no orbital, as between the atoms. Most metals' empty p shells aren't projected on, so their neighbours' counts and shares take in part of that weight.", "The remaining notes are on the crystal's structure and ground state.", "r²SCAN puts the magnetic metals Cr, Fe and Co too low in energy beside many of their compounds, so one that has been made can seem unstable, most of all where that element is among its competing phases.", "r²SCAN can give a metal moments that are too large, or that the real one lacks, and can choose the wrong order."], "caution": "The crystal's structure or ground state is in some doubt; see the notes after the results.", "structure": {"cell": {"a": 3.912, "c": 15.667}, "sites": [["Mg", "1a", 0, 0, 0], ["Mg", "2g", 0, 0, 0.2525], ["Fe", "1b", 0, 0, 0.5], ["Pd", "1c", 0.5, 0.5, 0], ["Pd", "1d", 0.5, 0.5, 0.5], ["Pd", "2h", 0.5, 0.5, 0.2535], ["Pd", "4i", 0, 0.5, 0.1266], ["Pd", "4i", 0, 0.5, 0.3807]], "relaxed_in": "r²SCAN", "starting_structure": "a calculated one from the Alexandria database"}, "values": {"filled_shells": {"Fe 3d": {"electrons_per_atom": 6.3, "centre_eV": -3.99, "lower_mark_eV": -5.4, "upper_mark_eV": -1.2}, "Pd 4d": {"electrons_per_atom": 9.4, "centre_eV": -2.65, "lower_mark_eV": -4.5, "upper_mark_eV": -0.8}}, "states_at_the_fermi_level_per_eV_per_atom": 0.93, "mean_states_per_eV_per_atom_in_ranges_from_the_fermi_level": {"−1.5 to 0 eV": 1.27, "−0.3 to 0 eV": 1.01, "0 to 0.3 eV": 0.65, "0 to 1.5 eV": 0.45}, "shares_at_the_fermi_level_percent": {"Pd 4d": 75, "Fe 3d": 6, "the rest": 19}, "states_at_the_fermi_level_per_eV_per_atom_of_its_element": {"Fe 3d": 0.86, "Pd 4d": 0.93}}, "ground_state": {"method": "r²SCAN", "program": "our DFT code", "energy_above_hull_meV_per_atom": 11, "magnetic_order": "ferromagnetic", "kind_of_order_is_decided_in_this_method": false}, "notes_on_the_results": {"notes": ["Within 1.5 eV of the Fermi level the density of states, per eV and atom and averaged over about 0.1 eV, is highest (2.43) at the lower end of that range. Within 1.5 eV of the Fermi level it is lowest (0.27) at the upper end of that range.", "The remaining notes are on the crystal's structure and ground state.", "The magnetic order is undecided, since the lowest states are too close to rank with confidence."]}, "run_times": {"this_property": ["Our DFT code, r²SCAN single point with density of states (16 atoms, 243 k-points, 1,445-point k-mesh for the density of states, spin-polarised): 90 s on 16 vCPUs (AMD EPYC)."]}}